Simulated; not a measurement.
{"material": "amorphous Ga₀.₉Al₀.₁O₀.₉₁N₀.₃₉ on Si", "family": "amorphous insulators on silicon, germanium and other cubic channels", "design": {"channel": "Si", "host": "Ga", "guest": "Al", "share": 0.1, "nitrogen": 0.3}, "what": "one cell of amorphous Ga₀.₉Al₀.₁O₀.₉₁N₀.₃₉", "formula": "Al6Ga50N22O51", "method": "Quenched from the melt with the learned potential PET-MAD, which also gave the vibrations, and relaxed with its cell in r²SCAN (our DFT code). The gap with vibrations is from one snapshot, so its difference from the gap at rest is noisy. A gap is at Γ. It passes over one filled level for every 20 anions, and up to as many empty ones that are spread over fewer than ten atoms. The optical permittivity is from r²SCAN in VASP.", "check_against_measurements": {"summary": "This method failed its check, against internal photoemission from one group on 12 channels and photoemission from seven groups on silicon. Between channels, a change in the insulator's conduction edge over the channel's valence edge was 0.68 eV off (root mean square), where 0.5 was allowed and predicting no change gives 0.70. A change of insulator was 0.69 eV off for electrons, against 0.64, and 0.87 for holes, against 0.92. Without silica, both were about twice as far off as predicting no change. Against internal photoemission, the conduction edges of insulators other than silica lay 0.5 eV too low on silicon, on average, and 0.5 eV too high on germanium. Barriers for holes were 0.7 eV too high on average, and Al₂O₃'s and HfO₂'s on silicon 0.9 to 2.3 eV too high. Nine of the alloy channels weren't compared, SiGe among them. The channel's gap, which the barrier for electrons subtracts, is unchecked, as are the density, the permittivity and the bonds.", "properties": {}}, "caveats": ["By our own rule, a cell is partly crystallised if its cations' strongest Bragg peak is over half a perfect crystal's. Glassy ones have 0.15 to 0.4 of it, and some lie between.", "The hybrid's gaps of these glasses can miss those of real films by about 2 eV either way. Silica's is 9.9 eV against a measured 8.9 (Afanas'ev and Stesmans, 2000)."], "quench_ps": 14.4, "partly_crystallised": false, "density_g_cm3": 4.541, "optical_permittivity_zz": 3.715, "gap_ev": {"r2scan": 1.841, "hse06": 2.787, "dielectric_dependent_pbe0": 3.683, "dielectric_dependent_pbe0_with_vibrations": 3.531}, "cations": {"Al": {"anions_around": 4.333, "median_bond_angstrom": 1.812}, "Ga": {"anions_around": 4.06, "median_bond_angstrom": 1.891}}, "largest_force_left_ev_angstrom": 0.03, "structure_from_learned_potential": {"lattice_angstrom": [[12.068, 0.0, 0.0], [0.0, 12.068, 0.0], [0.0, 0.0, 12.068]], "sites_fractional": [["O", 0.2407, 0.4507, 0.0568], ["O", 0.1191, 0.5915, 0.292], ["Al", 0.475, 0.13, 0.7375], ["N", 0.6068, 0.3816, 0.2552], ["O", 0.0447, 0.972, 0.444], ["Ga", 0.494, 0.4542, 0.3463], ["O", 0.4713, 0.1999, 0.3568], ["O", 0.44, 0.9385, 0.487], ["O", 0.6234, 0.8182, 0.3838], ["Ga", 0.8396, 0.9856, 0.6821], ["O", 0.5302, 0.6032, 0.3112], ["Ga", 0.1246, 0.8332, 0.9683], ["O", 0.4758, 0.9357, 0.229], ["Ga", 0.6891, 0.845, 0.5202], ["O", 0.5828, 0.7511, 0.1538], ["Al", 0.4694, 0.9232, 0.6443], ["O", 0.0135, 0.9176, 0.9157], ["Ga", 0.5354, 0.2419, 0.2163], ["Ga", 0.2572, 0.4882, 0.5331], ["O", 0.1833, 0.2481, 0.0565], ["Ga", 0.2931, 0.3352, 0.1514], ["Al", 0.6242, 0.7133, 0.2915], ["Ga", 0.8521, 0.4494, 0.9923], ["Ga", 0.9482, 0.4288, 0.493], ["O", 0.9209, 0.3308, 0.612], ["N", 0.0617, 0.0274, 0.1931], ["Ga", 0.4757, 0.2932, 0.9545], ["N", 0.1192, 0.3556, 0.8259], ["N", 0.8341, 0.0403, 0.0488], ["Ga", 0.2183, 0.7452, 0.49], ["Ga", 0.6479, 0.4426, 0.1005], ["N", 0.2868, 0.3274, 0.4874], ["O", 0.9986, 0.4361, 0.0452], ["N", 0.8277, 0.7674, 0.0326], ["O", 0.706, 0.4813, 0.4739], ["N", 0.3253, 0.6538, 0.178], ["O", 0.0601, 0.7378, 0.5145], ["O", 0.7143, 0.1802, 0.9149], ["Ga", 0.2638, 0.3664, 0.7849], ["Ga", 0.1405, 0.2963, 0.5296], ["Ga", 0.2937, 0.943, 0.4537], ["Ga", 0.7163, 0.6939, 0.9506], ["O", 0.4313, 0.284, 0.1033], ["Ga", 0.7276, 0.3688, 0.3599], ["Ga", 0.7026, 0.3232, 0.8478], ["Ga", 0.9859, 0.8692, 0.5437], ["Ga", 0.1155, 0.3637, 0.9803], ["N", 0.3316, 0.4568, 0.6721], ["O", 0.187, 0.0122, 0.793], ["O", 0.3849, 0.6237, 0.8846], ["N", 0.8302, 0.9072, 0.536], ["O", 0.7263, 0.6929, 0.5702], ["N", 0.2305, 0.8526, 0.3357], ["Ga", 0.0871, 0.9138, 0.2965], ["Ga", 0.8626, 0.9018, 0.9703], ["Ga", 0.1234, 0.1674, 0.1736], ["O", 0.4021, 0.8362, 0.7549], ["O", 0.0613, 0.2149, 0.4215], ["O", 0.4991, 0.5228, 0.0748], ["O", 0.3892, 0.41, 0.8847], ["Ga", 0.8488, 0.1133, 0.9008], ["N", 0.851, 0.1018, 0.3202], ["Ga", 0.2428, 0.1215, 0.6982], ["N", 0.7931, 0.9648, 0.8324], ["Ga", 0.9072, 0.0543, 0.1851], ["Ga", 0.8158, 0.6575, 0.1442], ["Ga", 0.779, 0.262, 0.6107], ["N", 0.1153, 0.1752, 0.6278], ["Ga", 0.4732, 0.6385, 0.1673], ["Ga", 0.6408, 0.921, 0.8431], ["N", 0.968, 0.1398, 0.8148], ["Al", 0.0415, 0.0097, 0.8009], ["O", 0.2216, 0.7991, 0.8592], ["O", 0.3355, 0.2393, 0.7303], ["N", 0.1393, 0.7841, 0.1064], ["O", 0.4985, 0.2023, 0.6035], ["N", 0.6379, 0.0271, 0.4541], ["N", 0.7383, 0.5625, 0.0368], ["O", 0.9933, 0.9385, 0.6821], ["Ga", 0.3628, 0.522, 0.0027], ["O", 0.6094, 0.3684, 0.965], ["Ga", 0.0204, 0.2638, 0.7416], ["Ga", 0.2539, 0.8845, 0.7276], ["Ga", 0.0557, 0.6793, 0.1767], ["Ga", 0.0193, 0.6622, 0.3894], ["O", 0.0986, 0.4433, 0.5306], ["N", 0.6342, 0.7586, 0.8398], ["O", 0.247, 0.0899, 0.4477], ["O", 0.7992, 0.3764, 0.1232], ["Al", 0.5193, 0.8827, 0.1017], ["Ga", 0.9352, 0.41, 0.194], ["O", 0.939, 0.5801, 0.1874], ["Ga", 0.5764, 0.1653, 0.4761], ["O", 0.4006, 0.8309, 0.0325], ["O", 0.9936, 0.7805, 0.2905], ["Ga", 0.4017, 0.3239, 0.5932], ["O", 0.9183, 0.5784, 0.4651], ["O", 0.3693, 0.0364, 0.6783], ["O", 0.6996, 0.262, 0.469], ["Ga", 0.2731, 0.7965, 0.1921], ["Ga", 0.9348, 0.2271, 0.3354], ["O", 0.5599, 0.5607, 0.6943], ["Ga", 0.4271, 0.5331, 0.7665], ["O", 0.6151, 0.1323, 0.1627], ["N", 0.886, 0.3774, 0.3529], ["Ga", 0.5389, 0.9503, 0.3639], ["O", 0.5719, 0.8212, 0.6159], ["O", 0.2488, 0.2252, 0.2509], ["Ga", 0.2755, 0.5749, 0.3033], ["O", 0.563, 0.005, 0.7356], ["Ga", 0.7933, 0.0435, 0.4489], ["Ga", 0.6187, 0.4429, 0.5988], ["Ga", 0.6787, 0.0869, 0.0395], ["O", 0.8185, 0.1155, 0.5968], ["Ga", 0.3182, 0.2151, 0.3836], ["N", 0.2306, 0.8694, 0.5788], ["O", 0.3525, 0.437, 0.2773], ["Ga", 0.6256, 0.7018, 0.6959], ["Al", 0.1035, 0.0941, 0.4921], ["O", 0.4904, 0.1735, 0.8729], ["O", 0.0023, 0.2641, 0.1996], ["O", 0.8423, 0.3795, 0.8636], ["Ga", 0.7727, 0.6138, 0.4505], ["O", 0.6019, 0.9538, 0.9988], ["N", 0.6733, 0.3364, 0.6957], ["N", 0.2867, 0.6132, 0.4544], ["O", 0.7566, 0.657, 0.2981], ["O", 0.4994, 0.4161, 0.4998], ["Ga", 0.3759, 0.7783, 0.8939]]}, "structure_after_r2scan": {"lattice_angstrom": [[12.549, 0.064, 0.167], [0.064, 12.235, 0.131], [0.167, 0.131, 11.369]], "sites_fractional": [["O", 0.2301, 0.4519, 0.0639], ["O", 0.1182, 0.589, 0.2923], ["Al", 0.4735, 0.1256, 0.7424], ["N", 0.6014, 0.3864, 0.248], ["O", 0.0547, 0.971, 0.4318], ["Ga", 0.4925, 0.4561, 0.3439], ["O", 0.4712, 0.2038, 0.3591], ["O", 0.4425, 0.9399, 0.4866], ["O", 0.6321, 0.8276, 0.3751], ["Ga", 0.8404, 0.9849, 0.6743], ["O", 0.5273, 0.6086, 0.3173], ["Ga", 0.1178, 0.8407, 0.9601], ["O", 0.4756, 0.9463, 0.232], ["Ga", 0.6988, 0.839, 0.5179], ["O", 0.5728, 0.7549, 0.1508], ["Al", 0.4744, 0.923, 0.6434], ["O", 0.0035, 0.9103, 0.9058], ["Ga", 0.5358, 0.2481, 0.2128], ["Ga", 0.2528, 0.4844, 0.534], ["O", 0.1874, 0.2497, 0.0446], ["Ga", 0.2903, 0.3303, 0.1443], ["Al", 0.6226, 0.7143, 0.2929], ["Ga", 0.843, 0.4392, 0.0092], ["Ga", 0.9559, 0.4273, 0.506], ["O", 0.9221, 0.3246, 0.6248], ["N", 0.0683, 0.0266, 0.1729], ["Ga", 0.4736, 0.3013, 0.9491], ["N", 0.1155, 0.3602, 0.8209], ["N", 0.8296, 0.0278, 0.0536], ["Ga", 0.2148, 0.7487, 0.4855], ["Ga", 0.6244, 0.4577, 0.0936], ["N", 0.2878, 0.3241, 0.4892], ["O", 0.9913, 0.4398, 0.0453], ["N", 0.8246, 0.759, 0.0286], ["O", 0.7041, 0.4795, 0.4627], ["N", 0.3247, 0.6462, 0.1595], ["O", 0.0609, 0.7411, 0.5237], ["O", 0.7144, 0.1738, 0.9178], ["Ga", 0.2603, 0.3665, 0.7933], ["Ga", 0.1458, 0.2889, 0.5274], ["Ga", 0.3043, 0.9391, 0.4386], ["Ga", 0.7137, 0.6914, 0.952], ["O", 0.4283, 0.2848, 0.1049], ["Ga", 0.739, 0.3708, 0.333], ["Ga", 0.7033, 0.3164, 0.8512], ["Ga", 0.9831, 0.8726, 0.5302], ["Ga", 0.1082, 0.3674, 0.9839], ["N", 0.3294, 0.4561, 0.6744], ["O", 0.1814, 0.0073, 0.8005], ["O", 0.3733, 0.6267, 0.8863], ["N", 0.8309, 0.9074, 0.5256], ["O", 0.725, 0.6888, 0.5719], ["N", 0.2386, 0.8495, 0.3207], ["Ga", 0.098, 0.9091, 0.2802], ["Ga", 0.8574, 0.8946, 0.9666], ["Ga", 0.1278, 0.1668, 0.17], ["O", 0.4022, 0.834, 0.7494], ["O", 0.0716, 0.2054, 0.4199], ["O", 0.4942, 0.534, 0.0675], ["O", 0.3834, 0.4154, 0.8934], ["Ga", 0.8444, 0.1072, 0.8998], ["N", 0.8628, 0.1073, 0.3166], ["Ga", 0.2452, 0.1232, 0.7123], ["N", 0.7881, 0.9611, 0.8281], ["Ga", 0.9183, 0.0523, 0.179], ["Ga", 0.8177, 0.6492, 0.1462], ["Ga", 0.782, 0.264, 0.6023], ["N", 0.1229, 0.1686, 0.6342], ["Ga", 0.4706, 0.6445, 0.1702], ["Ga", 0.6412, 0.9188, 0.8407], ["N", 0.9699, 0.1391, 0.8279], ["Al", 0.0405, 0.0138, 0.7947], ["O", 0.2229, 0.8009, 0.8574], ["O", 0.3311, 0.2388, 0.7447], ["N", 0.1384, 0.7833, 0.1028], ["O", 0.4976, 0.2065, 0.6082], ["N", 0.6386, 0.0359, 0.4557], ["N", 0.7356, 0.5569, 0.0408], ["O", 0.9907, 0.953, 0.6686], ["Ga", 0.3466, 0.5384, 0.0233], ["O", 0.6051, 0.3682, 0.9644], ["Ga", 0.021, 0.261, 0.7469], ["Ga", 0.2598, 0.8911, 0.723], ["Ga", 0.0533, 0.6808, 0.1759], ["Ga", 0.0224, 0.659, 0.4001], ["O", 0.1019, 0.4343, 0.532], ["N", 0.6276, 0.7589, 0.8454], ["O", 0.2543, 0.0834, 0.4429], ["O", 0.8082, 0.3835, 0.1638], ["Al", 0.5123, 0.8863, 0.1022], ["Ga", 0.9497, 0.414, 0.2075], ["O", 0.9405, 0.5847, 0.196], ["Ga", 0.5812, 0.1746, 0.4746], ["O", 0.3896, 0.8391, 0.04], ["O", 0.9998, 0.7807, 0.2959], ["Ga", 0.3997, 0.3246, 0.5969], ["O", 0.9197, 0.5762, 0.4775], ["O", 0.368, 0.0362, 0.6894], ["O", 0.7037, 0.2636, 0.4539], ["Ga", 0.2768, 0.7929, 0.1682], ["Ga", 0.9455, 0.2258, 0.3414], ["O", 0.5534, 0.5588, 0.6959], ["Ga", 0.421, 0.5307, 0.77], ["O", 0.6209, 0.1375, 0.1758], ["N", 0.8976, 0.3731, 0.3676], ["Ga", 0.5475, 0.9588, 0.3648], ["O", 0.5783, 0.824, 0.6146], ["O", 0.2478, 0.2233, 0.2509], ["Ga", 0.2697, 0.5706, 0.2972], ["O", 0.5582, 0.0034, 0.7371], ["Ga", 0.7869, 0.0496, 0.4416], ["Ga", 0.6175, 0.4414, 0.5956], ["Ga", 0.6797, 0.0792, 0.0495], ["O", 0.8164, 0.1179, 0.5932], ["Ga", 0.3232, 0.2104, 0.3847], ["N", 0.2312, 0.8737, 0.5698], ["O", 0.3555, 0.4418, 0.2759], ["Ga", 0.6167, 0.6981, 0.6974], ["Al", 0.1153, 0.084, 0.4934], ["O", 0.4963, 0.1774, 0.8777], ["O", 0.0143, 0.2669, 0.197], ["O", 0.8371, 0.3645, 0.8791], ["Ga", 0.7782, 0.6044, 0.4533], ["O", 0.5994, 0.9557, 0.0008], ["N", 0.6787, 0.3369, 0.6922], ["N", 0.2779, 0.614, 0.4543], ["O", 0.7508, 0.6569, 0.2989], ["O", 0.4989, 0.4152, 0.503], ["Ga", 0.368, 0.7768, 0.8948]]}, "run_times": ["r²SCAN and HSE06 on the channel's crystal in our DFT code (8 atoms): 26 s on 16 vCPUs (Intel Xeon).", "melt, quench and vibrations of the glass with PET-MAD, 6 runs (129 atoms): 1,239 to 4,733 s each on 4 vCPUs (AMD EPYC, Intel Xeon).", "r²SCAN relaxation of the glass in our DFT code, 6 runs (129 atoms): 116 to 1,002 s each on 16 vCPUs (AMD EPYC, Intel Xeon).", "levels of the glass in our DFT code, once with HSE06 and twice with dielectric-dependent PBE0, 6 runs (129 atoms): 725 to 1,958 s each on 16 vCPUs (AMD EPYC, Intel Xeon).", "melt and quench of the insulator on the channel with PET-MAD, 10 runs (247 atoms): 1,056 to 2,145 s each on 16 vCPUs (AMD EPYC).", "r²SCAN relaxation of the stack in our DFT code, 10 runs (247 atoms): 146 to 595 s each on 16 vCPUs (AMD EPYC, Intel Xeon)."]}